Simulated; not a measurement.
{"formula": "CaFeTi2O6", "space_group": "P4_2/nmc", "property": "orbital make-up of the electronic states", "method": {"name": "r²SCAN+U (U = 2.5 eV on Fe and 1.4 eV on Ti), with Löwdin's projections of the states", "program": "our DFT code", "known_error": "In our tests on eleven compounds of Cr to Ni, VASP's U, which acts on other orbitals than our DFT code's, gave the d states 1 to 9 points more of the valence edge, in one made the lowest empty state another band's, and moved the d states' centre up by up to 0.4 eV and the anion's p down by up to 0.6 in the five where those were compared, while another choice of orbitals often changes a share by 10 to 60% of itself."}, "notes": ["Our DFT code projects the states on free atoms' orbitals, made orthogonal by Löwdin's method, and our own script averages over energy, so counts and shares are approximate.", "A shell's centre is the mean energy of the middle 80% of its filled states, over all its element's atoms, and its marks are the means around their 10% and 90% points. Its count includes its share of the bonds, so a formally empty shell has one too.", "What a shell has below the lowest energy that is counted, as in the 2s bands of N, O and F, is left out, so its count can be short.", "Energies are from the valence-band top, and states are counted down to −12 eV. A shell may have gaps between its marks, so its centre is a mean and needn't be a level. Weight in a distant band can pull a mark far out, and the centre too.", "The U lowers the filled states of the shell that it acts on and raises the empty ones, so these figures depend on its size.", "The shares of the highest filled and the lowest empty state are means over any states that are degenerate with them. Those within 0.3 eV can differ, since a flatter band nearby can outweigh that state.", "The rest of the states lies in shells that aren't named, such as most elements' outer s, or in no orbital, as between the atoms. Most metals' empty p shells aren't projected on, so their neighbours' counts and shares take in part of that weight.", "The empty d shell of Ca is projected on for the shares, and not for the counts.", "The d shell of Ca is wide enough to take in part of the neighbours' states, so its weight in the filled states can be too high.", "The remaining notes are on the crystal's structure and ground state.", "In our tests on oxides, the gap in r²SCAN with a U missed measured ones by 0.5 eV on average, and was about as often too wide as too narrow.", "r²SCAN+U can choose the wrong magnetic order, or give one to a crystal that really has none."], "caution": "The crystal's structure or ground state is in some doubt; see the notes after the results.", "values": {"filled_shells": {"Fe 3d": {"electrons_per_atom": 6.1, "centre_eV": -3.61, "lower_mark_eV": -6.0, "upper_mark_eV": -0.4}, "Ti 3d": {"electrons_per_atom": 1.9, "centre_eV": -4.71, "lower_mark_eV": -6.0, "upper_mark_eV": -2.6}, "O 2p": {"electrons_per_atom": 5.1, "centre_eV": -3.84, "lower_mark_eV": -5.8, "upper_mark_eV": -2.1}}, "shares_within_0.3_eV_of_the_valence_band_top_percent": {"Fe 3d": 83, "O 2p": 11, "Ti 3d": 2, "the rest": 4}, "shares_within_0.3_eV_of_the_conduction_band_bottom_percent": {"Ti 3d": 95, "O 2p": 3, "Fe 3d": 1, "Ca 3d": 1}, "shares_of_the_highest_filled_state_percent": {"Fe 3d": 86, "O 2p": 13, "the rest": 1}, "shares_of_the_lowest_empty_state_percent": {"Ti 3d": 98, "Ca 3d": 1, "Fe 3d": 1}, "other_spins_edge_below_the_valence_band_top_eV": 0.4, "other_spins_edge_above_the_conduction_band_bottom_eV": 0.07, "top_and_bottom_have_opposite_spins": true}, "structure": {"origin_choice": 2, "cell": {"a": 7.495, "c": 7.582}, "sites": [["Ca", "4d", 0.25, 0.25, 0.2227], ["Fe", "2a", 0.75, 0.25, 0.75], ["Fe", "2b", 0.75, 0.25, 0.25], ["Ti", "8e", 0, 0, 0], ["O", "8f", 0.0569, 0.9431, 0.25], ["O", "8g", 0.25, 0.0561, 0.9636], ["O", "8g", 0.25, 0.5418, 0.5726]], "relaxed_in": "r²SCAN+U (U = 2.5 eV on Fe and 1.4 eV on Ti)", "starting_structure": "a calculated one from the Materials Project"}, "ground_state": {"method": "r²SCAN+U", "program": "our DFT code", "energy_above_hull_meV_per_atom": 11, "magnetic_order": "ferromagnetic", "kind_of_order_is_decided_in_this_method": false}, "notes_on_the_results": {"notes": ["The remaining notes are on the crystal's structure and ground state.", "The magnetic order is undecided, since the lowest states are too close to rank with confidence.", "The gap depends on the order: in r²SCAN+U and on the same k-points, another state, with opposed spins and no net moment, has a gap that is 0.10 eV wider.", "The electrons with a U may settle in several states, and this is the lowest that a search found in this cell."]}, "run_times": {"this_property": ["Our DFT code, r²SCAN+U single point with density of states, 2 runs (40 atoms, 4×4×4 k-mesh, 8×8×8 k-mesh for the density of states, spin-polarised): 1.9 to 4.2 min each on 16 vCPUs (AMD EPYC).", "Of these, the runs added for the analysis of the shells (methods run: r²SCAN+U) used 68 vCPU-minutes.", "Of these, the runs added for the analysis of the band edges (methods run: r²SCAN+U) used 31 vCPU-minutes.", "A calculation may also rest on runs that weren't added for it."]}}